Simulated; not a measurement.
{"formula": "NaMnO4", "space_group": "P2_1/c", "property": "Bader charges", "method": {"name": "r²SCAN, with Bader's analysis of the density", "program": "our DFT code", "known_error": "In our tests on over 100 crystals, our DFT code's and VASP's mean charges of an element differed by 0.01 e in the median, and by about 0.3 e at most, in perchlorates, where our DFT code's match a calculation with all the electrons."}, "notes": ["Sites are numbered by element in the order of the structure's list, and are given only where an element's atoms differ by 0.05 e or more.", "A Bader charge is not an oxidation state: in a salt it's usually smaller, and in an alloy it also counts how the atoms share the space.", "Our own script averages the atoms' charges, and gives any maximum of the density on a bond between two like atoms of a non-metal or metalloid to those atoms.", "The remaining notes are on the crystal's structure and ground state.", "The gap in r²SCAN is typically 20 to 30% too narrow, by our tests."], "structure": {"cell": {"a": 5.683, "b": 8.348, "c": 8.902, "beta": 127.5}, "sites": [["Na", "4e", 0.0961, 0.0357, 0.3437], ["Mn", "4e", 0.4035, 0.6874, 0.6588], ["O", "4e", 0.2107, 0.6517, 0.0914], ["O", "4e", 0.2411, 0.5613, 0.4909], ["O", "4e", 0.2764, 0.2246, 0.7843], ["O", "4e", 0.4373, 0.6159, 0.8379]], "relaxed_in": "r²SCAN", "starting_structure": "a calculated one from the Materials Cloud three-dimensional crystals database, as copied in the data set Massive Atomic Diversity"}, "values": {"mean_charges_e": {"Na": 0.91, "Mn": 2.1, "O": -0.75}, "charges_of_unlike_sites_e": {"O1": -0.79, "O2": -0.7, "O3": -0.74, "O4": -0.78}, "mean_basin_volumes_Å3": {"Na": 8.5, "Mn": 7.1, "O": 17.0}}, "ground_state": {"method": "r²SCAN", "program": "our DFT code", "energy_above_hull_meV_per_atom": 62, "magnetic_order": "none"}, "run_times": {"this_property": ["Our DFT code, r²SCAN single point with Bader charges (24 atoms, 120 k-points): 16 s on 16 vCPUs (AMD EPYC)."]}}